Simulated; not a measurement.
{"formula": "InSn2S4", "space_group": "Cmmm", "property": "relaxed structure and formation energy", "method": {"name": "r²SCAN", "program": "dft", "known_error": "On compounds other than oxides and halides in our tests, it missed measured formation enthalpies by 0.06 eV per atom and volumes by 1.6% on average. Its competing phases and elements may have used any of our builds. Put on one zero, their energies agreed within 0.13 meV per atom in nine of ten, but about one magnetic run in fifty ended in another state."}, "notes": ["A learned potential took the relaxation's first steps, and DFT finished it. No distortion of lower symmetry was looked for, except any that an order of spins or orbitals brings, so the crystal may be unstable against one.", "The values with spin–orbit coupling rest on a further run, with no atom moved. All the others leave it out.", "The hull is built from a list of measured and predicted phases of these elements, in the same method. Most of those were relaxed by a learned potential and then loosely by DFT, which in a few left the potential's cell as it was.", "The states at the Fermi level are averaged over about 0.1 eV.", "A label such as S1 counts that element's sites, in the structure's order.", "Our list of phases has no other structure of this formula, so none was compared."], "structure": {"cell": {"a": 8.021, "b": 10.921, "c": 3.864}, "sites": [["In", "2a", 0, 0, 0], ["Sn", "4f", 0.25, 0.25, 0.5], ["S", "4h", 0.2261, 0, 0.5], ["S", "4i", 0, 0.2465, 0]], "relaxed_in": "r²SCAN", "before_relaxation": {"source": "a calculated one from the Alexandria database", "space_group": "Cmmm", "cell": {"a": 8.057, "b": 10.979, "c": 3.918}, "sites": [["In", "2a", 0, 0, 0], ["Sn", "4f", 0.25, 0.25, 0.5], ["S", "4h", 0.2262, 0, 0.5], ["S", "4i", 0, 0.2463, 0]]}}, "values": {"formation_energy_eV_per_atom": -0.53, "energy_above_hull_meV_per_atom": 58, "cohesive_energy_eV_per_atom": 3.49, "band_gap_eV": 0.0, "states_at_fermi_level_per_eV_per_atom": 0.26, "unenhanced_sommerfeld_coefficient_mJ_per_K2_per_mol_of_atoms": 0.6, "density_g_per_cm3": 4.71, "volume_Å3_per_atom": 24.18, "magnetic_order": "none", "formation_energy_with_spin_orbit_eV_per_atom": -0.523, "band_gap_with_spin_orbit_eV": 0.0, "states_at_fermi_level_with_spin_orbit_per_eV_per_atom": 0.26, "dimensions_of_bonding": 3, "is_polar": false, "nearest_neighbours_Å": {"In–S": 2.65, "Sn–S": 2.74}, "neighbours": {"In": "6 S (4 at 2.65 and 2 at 2.69 Å) [InS₆ octahedron, angles 86 to 94°]", "Sn": "6 S (2 at 2.74 and 4 at 2.78 Å) [SnS₆ octahedron, angles 86 to 94°]", "S1": "2 In at 2.65 Å and 2 Sn at 2.74 Å", "S2": "1 In at 2.69 Å and 4 Sn at 2.78 Å"}, "shortest_distances_of_other_pairs_Å": {"In–In": 3.86, "Sn–Sn": 3.86, "In–Sn": 3.9}, "lowest_mixture_of_other_formulas": [{"formula": "In2S3", "space_group": "I4_1/amd", "share_of_atoms": 0.357, "formation_energy_eV_per_atom": -0.767, "structure_is_from": "the Materials Project"}, {"formula": "Sn2S3", "space_group": "Pnma", "share_of_atoms": 0.357, "formation_energy_eV_per_atom": -0.491, "structure_is_from": "the Materials Project"}, {"formula": "SnS", "space_group": "Pnma", "share_of_atoms": 0.286, "formation_energy_eV_per_atom": -0.488, "structure_is_from": "the Materials Project"}], "energy_above_that_mixture_meV_per_atom": 58}, "notes_on_the_results": {"notes": ["Through its 6 S, In shares edges with 2 In and 8 Sn. Through its 6 S, Sn shares edges with 4 In and 4 Sn, and corners with 6 Sn (Sn–S–Sn 172 to 178°).", "The formation energy is relative to tetragonal In, grey Sn and orthorhombic S₈.", "The relaxed crystal is itself among the listed phases, one from Alexandria.", "No moments survive from a start with parallel spins."]}, "run_times": {"relaxation_and_ground_state": ["The learned potential PET-MAD, first guess at the structure, which DFT may not use (7 atoms): 11 s on 4 vCPUs (Intel Xeon).", "r²SCAN single point, 4 runs (7 atoms): from 7 s (54 k-points, spin-polarised) to 14 s (528 k-points) on 4 vCPUs (AMD EPYC), summing to 41 s.", "r²SCAN relaxation (7 atoms, 240 k-points, 5 steps): 7 s on 16 vCPUs (AMD EPYC).", "r²SCAN single point with band energies (7 atoms, 250 k-points, bands at 221 k-points): 7 s on 16 vCPUs (AMD EPYC).", "r²SCAN single point with density of states (7 atoms, 128 k-points, 1,024-point k-mesh for the density of states): 12 s on 4 vCPUs (AMD EPYC).", "r²SCAN+SOC single point with density of states (7 atoms, 128 k-points, 1,024-point k-mesh for the density of states): 21 s on 16 vCPUs (AMD EPYC).", "Together these used 14 vCPU-minutes."]}}